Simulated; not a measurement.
{"film": "amorphous Sn–Zn oxide (Sn:Zn = 1:1)", "defect": "one added H", "series": "Added H atoms in amorphous Sn–Zn oxide (Sn:Zn = 1:1), from site to site", "method": "Plane-wave PAW DFT in our DFT code, at the one k-point (¼, ¼, ¼) and at the film's own fixed lattice. r²SCAN found the structures, with the middle of a smooth cutoff at 330 eV in the searches and then at 540 eV. HSE06, DD-PBE0 and HISS are single points at those structures, at 510 eV. DD-PBE0 has 1/ε∞ = 0.263 of exact exchange, by the film's calculated ε∞, and HISS is a double range-separated hybrid. An even number of electrons was relaxed without spin, and then tested for a lower magnetic state in r²SCAN, but in the hybrids only at saddles with a narrow gap. \"HSE06, relaxed\" is no single point, but has each structure converged again in HSE06. At each charge DFT relaxed starting structures about the site, and for a full shell that stayed there a learned potential proposed more. The lowest form at the site was taken, which needn't be the lowest in the cell. Where hops were searched, it then settled, step by step, into any lower minimum that it reaches with its electrons kept, either over less than 0.2 eV or, if that minimum is no hop away, by a way no higher than its lowest hop. Values are for the settled form unless they say otherwise. H was searched throughout one sphere, of radius 3.5 Å about an O, so its forms lie at different places. At +1 it's a hydroxyl. At −1 it was searched as H⁻ on metal, and separately as a hydroxyl beside two electrons that metals trap within 4.2 Å of the H, and a level takes the lower of those in each method unless it says otherwise. That second search mostly began by drawing two metals together as the O between them made way, or by making room for a lone pair on any Sn, Sb or Ge. It had no learned potential, hops or settling, so how fast its form arises is unknown, and charge 0 wasn't started from it. A formation energy has the Fermi level at the conduction edge, counts O from ½O₂ and H from ½H₂ at rest, and has Kumagai and Oba's correction for a charge's images. A level (q/q′) is the Fermi level at which those charges tie. Levels are counted from the same method's conduction edge in the perfect cell, with its atoms at rest, so a negative one is in the gap and a positive one in the band. That edge is at Γ, from a 2×2×2 mesh. Electrons that spread over more than a quarter of the atoms are the band's, and give no value. Atoms' shares and charges, lengths and harmonic wavenumbers are r²SCAN's. A free energy adds the ideal gas and three modes for each atom that comes or goes, and no other change in the film's vibrations or edges. To see whether the glass itself had relaxed, each full shell's form was undone, with any missing O put back in the best of up to 25 holes. A form one hop away wasn't, and may include such a gain. It's the end of one of the lowest few hops, and others may end lower. A metal counts as bonded to O and to H within 2.6 and 2.35 Å for Sn and 2.5 and 2.25 Å for Zn. A bond to O is broken or made if it passes that by 0.15 Å on both sides. Coordinates are in Å from the O, the vacant site, the H or the middle of two H.", "film's_making": "The film is modelled by 6 cubic and periodic cells of 155 atoms, with no surface and no hydrogen of their own. They're fully oxidised (Sn at +4, Zn at +2), so no cation dopes them, and they have no carriers. A learned potential cooled each from a melt, at 30 K/ps from 1,900 to 700 K, at no pressure. Its cations began mixed at random, and cells so small can't show whether they would separate. r²SCAN relaxed the cells to zero pressure, though a cube keeps a shear stress, mostly of 1 to 2 GPa, and aged them: it put a vacancy (neutral, and +2) or a proton at each O, or a hydride beside each metal atom, relaxed, undid that and relaxed again, and kept forms that were over 0.04 eV lower with no O–O or metal–metal bond. A wider search can still find lower ones. A sputtered or ALD film isn't made so, and its structure may differ.", "known_errors": "A random sample of defects was repeated, across some tens of amorphous oxides of In or Sn with various other cations. At the same structures, 34 r²SCAN levels differed in VASP by 0.03 eV, and 70 formation energies by 0.05 (root mean squares; 2 and 4% of the gap). From each method's conduction edge, 136 levels lay on average 0.53 eV higher in r²SCAN than in the RPA with G₀W₀'s edge, and 0.38 higher in HSE06 (20 and 14% of G₀W₀'s gap). DD-PBE0's and HISS's differed from the RPA's by 2 and 4% of it (root mean squares), though their gaps are 19 and 23% wider. None of those was a one-electron level, or that of a hydroxyl's own search. At 16 sites in ten oxides with other cations than In, Ga and Zn, about 50% more starts were added to r²SCAN's search for a hydroxyl at −1. Fourteen kept their energy within 0.05 eV. One came out 0.09 eV higher, and one 0.74 lower, which lowers its level by about a third of r²SCAN's gap. The following tests are of the same methods in amorphous In–Ga–Zn oxides. At 34 sites r²SCAN's search was repeated with twice the effort and another seed. Of their 60 forms, 49 kept their energy within 0.05 eV. Seven came out lower, by up to 0.4 eV (about 30% of r²SCAN's gap), and four higher, by up to 0.75. Forms in five compositions were relaxed again in cells eight times as large, in r²SCAN at the lower cutoff and with no new search. Some bare vacancies then gave their electrons to the band, and fell by 0.4 to 1.5 eV (30% of r²SCAN's gap or more), so the small cell can hold forms that a film wouldn't. They were all three neutral ones whose filled level lay within 0.3 eV of the conduction edge, three of 13 from there to 0.7, and seven of nine at +1 within 0.6, but none of 13 deeper forms. With electrons kept at the defect, 39 levels moved by 0.05 eV (root mean square; 4% of that gap), and 81 formation energies by 0.06, but 20 others, in which more than five atoms move over 0.5 Å, by 0.18 (15%). Those tests were made before the hydroxyl was searched at −1. With about twice the starts its energy stayed within 0.05 eV at 17 of 24 sites, fell at six, by up to 0.3 eV (about 25% of r²SCAN's gap), and rose at one, by 0.4. A site then also starts from the whole cell's other minima, which lowered about one in eight, by a median of 0.3 eV and up to 1.2. Others may be missed by as much. In cells eight times as large, 20 forms with two electrons trapped beside one H were relaxed again too. Five of the nine whose filled level lay over r²SCAN's conduction edge or within 0.3 eV of it gave them to the band, but none of 11 deeper ones. With their electrons kept, their levels moved by 0.05 eV (root mean square; 3% of r²SCAN's gap). With the hydroxyl, 13 r²SCAN levels differed in VASP by 0.02 eV (2% of the gap), and 11 lay on average 0.57 eV over the RPA's, HSE06's 0.36 over, DD-PBE0's 0.04 under and HISS's 0.06 over (19, 12, 1 and 2% of G₀W₀'s gap). The correction for images puts its whole charge at the H, which by a model of two point charges lowers its level by about 0.02 eV.", "lab_check": "Nothing that this method gives for defects in this film has been checked against measurements. Against six measured amorphous oxides with Sn or Mg, HSE06's gaps were on average 31% too narrow, and HISS's and DD-PBE0's 12 and 15% off (root mean squares). What follows is of the same method in oxides of In, Ga and Zn alone. We found no measured thermodynamic level or formation energy of this defect in an amorphous film, so those and their trends with composition are unchecked. r²SCAN and HSE06 make H a shallow donor in crystalline ZnO, In₂O₃ and β-Ga₂O₃, as H or muonium is observed to be, while DD-PBE0 and HISS put its (+1/−1) level 0.3 eV under β-Ga₂O₃'s conduction edge. In dense amorphous InGaZnO₄ each method makes the lowest H⁺ stabler than the lowest H⁻ up to the conduction edge, in all eight cells, and in HSE06 no neutral atom was stable at any of 58 sites, as measured carriers and muons imply. A hydroxyl beside two trapped electrons, which was searched after that check, is stabler than the cell's lowest H⁺ at the edge in one of them in DD-PBE0 and HISS, and in none in r²SCAN or HSE06. With no bar set, H⁻'s filled level there (at the 50 or so sites where it stood out from the valence band) was on average 27% shallower in HSE06 than a measured state that grows with H but may be OH's, and 3 to 6% deeper in HISS and DD-PBE0. Five of hydrogen's harmonic wavenumbers in crystalline ZnO and In₂O₃ were 5.3% from measured ones in r²SCAN (root mean square, with the stretches' anharmonicity taken out), which just misses our bar of 5%. HSE06's gap of amorphous InGaZnO₄ is 21% under measured ones, and DD-PBE0's and HISS's are 8 to 9% over.", "cell": {"atoms": "Sn31 Zn31 O93", "side_Å": 12.39, "film's_density_g/cm³": 6.2}, "site": "cell 2, site 137, an O that was chosen at random, apart from its cell's others", "cell's_gap_eV": {"r²SCAN": 1.05, "HSE06": 2.16, "DD-PBE0": 2.98, "HISS": 3.07, "HSE06, relaxed": 2.27}, "calculated_static_permittivity_in_the_correction": 13.5, "charges": [{"charge": "+1", "starting_structures": "57, of which 10 went to another place or bonding", "hydrogen_is": "a hydroxyl", "hydrogen": [{"nearest_O_Å": 0.975, "next_O_Å": 2.08, "between_those_O_Å": 2.6, "nearest_O's_metals": "Zn at 1.96 Å (4 O), Zn at 2.07 Å (4 O), Sn at 2.26 Å (6 O)", "Bader_charge_e": 0.61}], "from_the_chosen_site_Å": 3.44, "film's_change": {"furthest_move": "O by 0.24 Å"}, "atoms_within_3.5_Å_xyz": "H 0.00 0.00 0.00; O 0.07 -0.59 0.77; O -0.86 1.82 0.53; O 0.68 -0.53 -2.19; Zn -1.74 -1.56 0.52; Zn 1.63 -1.74 0.45; Sn -0.25 1.02 2.33; Zn 2.33 0.32 -1.63; O -1.44 -2.24 -1.30; O 1.29 2.17 1.83; O 2.16 2.19 -0.75; Zn -2.67 1.68 -0.22; O -2.06 0.17 2.63; O -3.32 -0.49 0.13; Sn 0.54 3.32 0.09; O 3.21 -1.14 -0.54; Sn 0.21 -2.48 -2.44", "H's_wavenumbers_cm⁻¹": [3588, 970, 800], "formation_energy_eV": {"r²SCAN": -0.89, "HSE06": -0.75, "DD-PBE0": -0.4, "HISS": -0.4, "HSE06, relaxed": -0.69}, "of_which_the_images'_correction_in_r²SCAN_eV": 0.12, "to_add_for_a_free_energy_eV": {"for its H, against 0.05 bar of H₂": {"100 °C": 0.45, "250 °C": 0.57}}}, {"charge": "0", "searched_without": "any start from the hydroxyl beside trapped electrons, which with one electron may be a form too, and the lowest", "starting_structures": "2, of which 1 trapped their charge elsewhere in the film and 1 gave electrons to the conduction band", "no_form": "r²SCAN found none here, and the hybrids weren't tried."}, {"charge": "−1", "searched_as": "H⁻ on metal", "starting_structures": "45, of which 7 went to another place or bonding and 14 gave electrons to the conduction band", "hydrogen_is": "H on metal", "hydrogen": [{"nearest_O_Å": 2.46, "its_metals": "Zn at 1.72 Å (4 O), Sn at 1.92 Å (5 O)", "Bader_charge_e": -0.46}], "from_the_chosen_site_Å": 2.38, "film's_change": {"furthest_move": "O by 2.48 Å", "move_over_0.5_Å": "3 O and 1 Sn", "bonds_broken": "4 Sn–O and 1 Zn–O", "bonds_made": "2 Sn–O and 1 Zn–O"}, "atoms_within_3.5_Å_xyz": "H 0.00 0.00 0.00; Zn -1.32 -0.09 -1.10; Sn 1.18 -0.75 1.32; O -0.65 1.73 -1.62; O -0.63 -1.56 1.86; O 2.57 0.37 0.36; O 1.44 -2.27 -0.01; O -1.85 -2.20 -0.76; Sn 2.23 1.86 -1.00; O -3.10 0.04 -0.11; O 1.17 0.66 2.85; Sn -2.55 -1.59 1.04; O -1.59 2.25 1.63; Zn -0.19 -3.16 -0.45; O 0.94 3.11 0.05; Zn -0.59 1.41 3.09; Sn -1.19 3.23 -0.30", "H's_wavenumbers_cm⁻¹": [1511, 872, 581], "highest_filled_Kohn–Sham_level_with_over_8%_on_H,_where_near_or_over_the_valence_edge_eV": {"HISS": -3.0, "HSE06, relaxed": -2.17}, "formation_energy_eV": {"r²SCAN": 1.03, "HSE06": 0.98, "DD-PBE0": 0.62, "HISS": 0.62, "HSE06, relaxed": 0.94}, "of_which_the_images'_correction_in_r²SCAN_eV": 0.08, "to_add_for_a_free_energy_eV": {"for its H, against 0.05 bar of H₂": {"100 °C": 0.3}}}, {"charge": "−1", "searched_as": "a hydroxyl beside two trapped electrons", "starting_structures": "118, of which 20 went to another place or bonding, 67 gave electrons to the conduction band and 3 trapped their charge elsewhere in the film", "hydrogen_is": "a hydroxyl", "hydrogen": [{"nearest_O_Å": 1.018, "next_O_Å": 1.52, "between_those_O_Å": 2.52, "nearest_O's_metals": "Zn at 2.04 Å (4 O), Zn at 2.05 Å (5 O), Sn at 2.25 Å (5 O)", "Bader_charge_e": 0.62}], "trapped_electrons": {"of_the_highest_filled_level": "Sn with 4 O has 18% (and gains 0.89 e), Sn with 5 O has 8% (and gains 0.37 e)", "closest_of_those_metals": "Sn–Sn at 3.11 Å, against 3.30 in the perfect film"}, "from_the_chosen_site_Å": 3.47, "film's_change": {"furthest_move": "O by 2.10 Å", "move_over_0.5_Å": "3 O, 1 Zn and 1 Sn", "bonds_broken": "5 Sn–O and 1 Zn–O", "bonds_made": "1 Sn–O and 2 Zn–O"}, "atoms_within_3.5_Å_xyz": "H 0.00 0.00 0.00; O -0.41 0.78 -0.50; O 0.39 -1.04 1.04; Zn 0.23 0.41 -2.41; Zn -1.25 -2.05 0.73; Sn 0.26 0.57 2.51; Zn -2.43 0.87 -0.18; O 1.12 -1.20 -2.01; Sn 0.72 2.60 0.20; O 2.37 1.54 -0.61; Zn 1.78 -2.26 0.66; Zn 2.70 -0.37 -1.28; O -2.94 -1.10 0.36; O -1.12 -2.85 -1.08; O -1.64 -0.27 2.82; O -1.95 2.86 -0.44", "H's_wavenumbers_cm⁻¹": [2638, 1242, 1205], "trapped_electrons'_Kohn–Sham_level_eV": {"r²SCAN": -0.75, "HSE06": -1.44, "DD-PBE0": -2.21, "HISS": -2.09, "HSE06, relaxed": -1.45}, "formation_energy_eV": {"r²SCAN": 0.28, "HSE06": 0.23, "DD-PBE0": -0.1, "HISS": 0.11, "HSE06, relaxed": 0.18}, "of_which_the_images'_correction_in_r²SCAN_eV": 0.06, "to_add_for_a_free_energy_eV": {"for its H, against 0.05 bar of H₂": {"100 °C": 0.43}}, "relaxed_at_+1,_in_r²SCAN_at_the_lower_cutoff": {"over_the_form_given_at_+1_eV": 0.69, "film's_furthest_atom_from_its_first_place_Å": 1.19}}], "level_(+1/−1)_from_the_conduction_edge_eV": {"r²SCAN": 0.58, "HSE06": 0.49, "DD-PBE0": 0.15, "HISS": 0.25, "HSE06, relaxed": 0.44}, "that_level_with_each_form_at_−1_eV": {"searched as H⁻ on metal": {"r²SCAN": 0.96, "HSE06": 0.87, "DD-PBE0": 0.51, "HISS": 0.51, "HSE06, relaxed": 0.82}, "searched as a hydroxyl beside two trapped electrons": {"r²SCAN": 0.58, "HSE06": 0.49, "DD-PBE0": 0.15, "HISS": 0.25, "HSE06, relaxed": 0.44}}, "stable_charge_at_the_conduction_edge,_before_any_hop": {"r²SCAN": "+1", "HSE06": "+1", "DD-PBE0": "+1", "HISS": "+1", "HSE06, relaxed": "+1"}, "those_methods_agree_on_it": true, "notes": ["In the first form at −1, the film doesn't go back once the defect is undone, but in r²SCAN stays 0.54 eV over where it began.", "In the second form at −1, the film doesn't go back once the defect is undone, but in r²SCAN stays 0.36 eV over where it began."], "note_on_the_runs": "A run of rough relaxations has up to four, with the time of all and the steps of the longest.", "run_times": ["rough r²SCAN relaxations of a search, in our DFT code, 65 runs (155 to 156 atoms): 43 to 2,274 s each on 4 vCPUs (AMD EPYC, Intel Xeon).", "relaxations with a learned potential, and not DFT, 2 runs (156 atoms): 5 to 6 s each on one shared H100.", "r²SCAN relaxation and single point, in our DFT code, 6 runs (155 to 156 atoms): 153 to 555 s each on 8 vCPUs (AMD EPYC, Intel Xeon).", "single points in HSE06, DD-PBE0, HISS, with the search for lower states, in our DFT code, 4 runs (155 to 156 atoms): 36 to 57 s each on one H100.", "HSE06 relaxation and single point, in our DFT code, 4 runs (155 to 156 atoms): 21 to 29 s each on one H100.", "r²SCAN force constants by finite differences, in our DFT code, 3 runs (156 atoms): 141 to 891 s each on 8 vCPUs (AMD EPYC, Intel Xeon).", "the molecule H₂ in each method, in our DFT code (2 atoms): 148 s on 8 vCPUs (AMD EPYC).", "single points in r²SCAN, HSE06, DD-PBE0, HISS, with the search for lower states, in our DFT code (155 atoms): 100 s on one H100.", "single points in HSE06, with the search for lower states, in our DFT code (155 atoms): 36 s on one H100."]}